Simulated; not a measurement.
{"formula": "K2SnBr6", "space_group": "P4/mnc", "property": "spin–orbit splittings at the band edges", "method": {"name": "r²SCAN with spin–orbit coupling", "program": "dft", "known_error": "In our tests on 11 semiconductors with no atom heavier than tellurium, r²SCAN's split-off energies were typically 5% under the measured ones (in Carrier and Wei, arXiv:cond-mat/0403409), while its gaps are usually too narrow, and its spin splittings have had only one test against measurement (Sakano et al., arXiv:1205.3005)."}, "notes": ["The bands, and so the gap, were made self-consistent with spin–orbit coupling, with no atom moved.", "The crystal has an inversion, which with time reversal keeps every level twofold, so no band's spins are split.", "The remaining notes are on the crystal's structure and ground state.", "The gap of a halide in r²SCAN+rVV10 is typically 25 to 35% too narrow, by our tests."], "structure": {"cell": {"a": 7.227, "c": 10.944}, "sites": [["K", "4d", 0, 0.5, 0.25], ["Sn", "2a", 0, 0, 0], ["Br", "4e", 0, 0, 0.2406], ["Br", "8h", 0.1988, 0.3016, 0]], "relaxed_in": "r²SCAN+rVV10", "starting_structure": "a calculated one from the Open Quantum Materials Database"}, "values": {"r²SCAN_gap_without_the_coupling_eV": 1.98, "r²SCAN_gap_with_the_coupling_eV": 1.89, "valence_top_at": "Γ", "conduction_bottom_at": "Γ", "valence_spin_splitting_meV": 0, "valence_spin_splitting_coefficient_α_eV_Å": 0, "conduction_spin_splitting_meV": 0, "conduction_spin_splitting_coefficient_α_eV_Å": 0}, "ground_state": {"method": "r²SCAN+rVV10", "program": "dft", "energy_above_hull_meV_per_atom": 0, "magnetic_order": "none"}, "notes_on_the_results": {"notes": ["Without the coupling, neither edge is a threefold level that lies clear of the other bands, so no split-off energy is given."]}, "run_times": {"this_property": ["r²SCAN single point, 2 runs (18 atoms): 13 s (36 k-points) and 18 s (64 k-points) on 4 vCPUs (AMD EPYC).", "r²SCAN single point with band energies (18 atoms, 36 k-points, bands at 29 k-points): 11 s on 16 vCPUs (AMD EPYC).", "r²SCAN single point with band energies (18 atoms, 36 k-points, bands at 10 k-points): 18 s on 4 vCPUs (AMD EPYC).", "r²SCAN+SOC single point with band energies (18 atoms, 36 k-points, with a search for the band edges over many further k-points): 24 s on 16 vCPUs (AMD EPYC).", "Together these used 13 vCPU-minutes."]}}